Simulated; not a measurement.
{"formula": "KGaSnSe4", "space_group": "I222", "property": "an insulator's gap by self-consistent GW, with excitons in the screening", "method": {"name": "QSGW with the vertex, starting from the crystal as relaxed in r²SCAN+rVV10", "program": "VASP 6.6.1; our DFT code", "as_run": ["QSGW with the vertex, by VASP on top of our DFT code's G₀W₀, on the structure that r²SCAN+rVV10 relaxed in our DFT code, without spin–orbit coupling or phonons. Starting from HSE06, the levels and orbitals are iterated in both G and the screening, first plainly and then with the attraction between electrons and holes in the screening."], "by_quantity": ["band gap, least direct gap: QSGW with the vertex"], "in_general": "Quasiparticle self-consistent GW, with a vertex that adds the attraction between electrons and holes to its screening, and so removes most of plain QSGW's excess. A like method missed measured gaps by 0.3 eV on average over 101 crystals (Großmann and colleagues, 2025). Spin–orbit coupling and phonons, which both narrow gaps, are left out. Our DFT code calculates the first step and VASP the further cycles. Our own scripts extrapolate the first step in plane waves and k-points, add the cycles' change, corrected for their coarse mesh, and interpolate onto denser bands.", "caveats": ["The vertex's step is from 8 k-points, with 29 filled bands and 43 empty ones. The numerical error is about ±0.22 eV, its largest part from the vertex's bands and cycles.", "The real crystal is tetragonal, of the TlSe type, with Ga and Sn mixed on one site and half its K sites empty. This is an ordered model of it, in I222."]}, "notes": ["QSGW with the vertex, by VASP on top of our DFT code's G₀W₀, on the structure that r²SCAN+rVV10 relaxed in our DFT code, without spin–orbit coupling or phonons. Starting from HSE06, the levels and orbitals are iterated in both G and the screening, first plainly and then with the attraction between electrons and holes in the screening.", "The attraction between electrons and holes makes the electrons screen more strongly, and that is what narrows the gap."], "structure": {"cell": {"a": 6.434, "b": 8.118, "c": 8.126}, "sites": [["K", "2a", 0, 0, 0], ["Ga", "2c", 0, 0, 0.5], ["Sn", "2d", 0, 0.5, 0], ["Se", "8k", 0.2368, 0.1676, 0.662]], "relaxed_in": "r²SCAN+rVV10", "starting_structure": "a guess, made by ordering the partly filled sites of an entry of the Crystallography Open Database"}, "values": {"band_gap_by_QSGW_with_the_vertex_in_eV": 3.44, "least_direct_gap_by_QSGW_with_the_vertex_in_eV": 3.5}, "notes_on_the_results": {"notes": ["Band gap by QSGW with the vertex: 3.44 eV, indirect, from a point near k = (0, 0.25, 0.25) to the zone-boundary point k = (0, 0, 1). The least direct gap is 3.50 eV, at the zone-boundary point k = (0, 0, 1). In r²SCAN+rVV10 the valence-band top lies elsewhere, at the zone-boundary point k = (0, 0, 1). Here k is in the reciprocal axes of the conventional cell.", "Between the two edge states HSE06 gives a gap of 2.62 eV, one step of GW from it gives 3.48, QSGW gives 3.82 and QSGW with the vertex gives 3.44.", "Spin–orbit coupling changes r²SCAN's gap by under 0.02 eV, which isn't included."], "on_the_method": {"uncertainty_of_the_calculation": {"band gap": "0.22 eV"}}}, "run_times": {"this_calculation": ["Our DFT code, G₀W₀@HSE06 quasiparticle energies with their ground state (7 atoms, 16 k-points, 532 bands, 100 eV screening cutoff): 62 s on 4 vCPUs (AMD EPYC).", "Our DFT code, G₀W₀@HSE06 quasiparticle energies with their ground state (7 atoms, 3×3×3 k-mesh, 532 bands, 100 eV screening cutoff): 36 s on 16 vCPUs (AMD EPYC).", "Our DFT code, G₀W₀@r²SCAN quasiparticle energies with their ground state, 3 runs (7 atoms, 4 k-points): from 8 s (532 bands, 100 eV screening cutoff) to 28 s (1,079 bands, 165 eV screening cutoff) on 4 vCPUs (AMD EPYC), summing to 53 s.", "Our DFT code, G₀W₀@r²SCAN quasiparticle energies with their ground state (7 atoms, 4 k-points, 2,078 bands, 260 eV screening cutoff): 43 s on 16 vCPUs (Intel Xeon).", "Our DFT code, r²SCAN+rVV10 single point with band energies (7 atoms, 45 k-points, bands at 7 k-points): 6 s on 4 vCPUs (AMD EPYC).", "Our DFT code, r²SCAN single point, 2 runs (7 atoms): 6 s (45 k-points) and 10 s (192 k-points) on 4 vCPUs (AMD EPYC).", "Our DFT code, r²SCAN single point with band energies, 3 runs (7 atoms, 45 k-points): from 4 s (bands at 1 k-point) to 10 s (bands at 51 k-points) on 4 vCPUs (AMD EPYC), summing to 20 s.", "Our DFT code, r²SCAN+SOC single point with band energies (7 atoms, 45 k-points, with a search for the band edges over many further k-points): 28 s on 16 vCPUs (AMD EPYC)."]}}